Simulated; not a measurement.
{"formula": "Ag2ScTe3", "space_group": "P2_1/m", "property": "plasma frequency and Fermi velocity", "method": {"name": "r²SCAN+rVV10", "program": "The DFT code and BoltzTraP2 26.3.1", "known_error": "In our tests on 28 metals, its plasma frequencies missed the measured ones by 13% in the median and were mostly too high, most of all in the magnets Fe and FeSn, at 1.7 and 2.6 times the measured."}, "notes": ["BoltzTraP2 interpolated the bands from 1250 irreducible k-points. The sums over the Fermi surface are at 300 K, without spin–orbit coupling. The plasma frequency is Drude's, unscreened. All electrons are taken to have one mean free path λ, which isn't calculated. Correlations that make electrons heavier are left out."], "values": {"plasma_frequency_eV": 2.24, "rms_fermi_velocity_1e5_m_per_s": 3.77, "resistivity_times_mean_free_path_1e-16_ohm_m2": 38.8, "lowest_plasma_frequency_eV": 1.34, "highest_plasma_frequency_eV": 3.29, "resistivity_times_mean_free_path_along_best_axis_1e-16_ohm_m2": 18.6, "resistivity_times_mean_free_path_along_worst_axis_1e-16_ohm_m2": 104}, "structure": {"cell": {"a": 7.822, "b": 3.951, "c": 10.987, "beta": 99.1}, "sites": [["Ag", "2e", 0.0626, 0.25, 0.4178], ["Ag", "2e", 0.6027, 0.25, 0.0765], ["Sc", "2e", 0.2214, 0.25, 0.7081], ["Te", "2e", 0.5792, 0.25, 0.8156], ["Te", "2e", 0.7054, 0.25, 0.4783], ["Te", "2e", 0.9569, 0.25, 0.1642]], "relaxed_in": "r²SCAN+rVV10", "starting_structure": "a calculated one from the Alexandria database"}, "ground_state": {"method": "r²SCAN+rVV10", "program": "dft", "energy_above_hull_meV_per_atom": 92, "magnetic_order": "none"}, "notes_on_the_results": {"notes": ["The plasma frequency is 3.29 eV along b, 1.55 at 10° from the normal to the bc plane and 1.34 at 10° from c, with a root mean square of 2.24. On their own k-mesh, these sums have 0.38 states per eV and atom at the Fermi level.", "The resistivity times λ is 18.6 × 10⁻¹⁶ Ω m² along b, 72.2 at 19° from the normal to the bc plane and 104 at 19° from c, with a harmonic mean of 38.8."]}, "run_times": {"this_property": ["r²SCAN+rVV10 single point with band energies, 8 runs (12 atoms, 140 k-points): from 19 s (bands at 72 k-points) to 63 s (bands at 625 k-points) on 16 vCPUs, summing to 5.4 min.", "BoltzTraP2, band interpolation and Boltzmann transport, 4 runs (12 atoms, 7 bands): from 4 s (180 irreducible k-points) to 7 s (1,250 irreducible k-points) on 4 vCPUs (AMD EPYC), summing to 23 s.", "Together these used 88 vCPU-minutes."]}}